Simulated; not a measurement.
{"formula": "Zr10Sn3Sb3", "space_group": "P-62m", "property": "Mössbauer parameters", "of": {"nucleus": "121Sb"}, "method": {"name": "r²SCAN", "program": "dft", "known_error": "In our tests its isomer shifts missed 16 measured ones by 0.5 mm/s on average, and its quadrupole couplings missed 83 measured ones of various elements, three of them Sb's, by 10% in the median."}, "notes": ["The parameters are for atoms at rest. Velocities are for the γ ray of 37.13 keV. The coupling is eQVzz, for the ground level's tabulated quadrupole moment Q of −543 mb (Stone, IAEA, INDC(NDS)-0833, 2021).", "The isomer shift is against InSb, from the density at the nucleus by a straight line that is fitted to the measured shifts of 16 sites. In our tests that line put InSb itself at +0.47 mm/s, and not at zero. How well it ranks similar crystals hasn't been tested.", "Spin–orbit coupling is left out, which can move the gradients at and beside Sn and Sb. In our tests it moved some heavy elements' by next to nothing, and Bi's in Bi₂Se₃ by over half.", "Where the asymmetry is near 1, the signs and Vzz's axis say little."], "values": {"sites": {"Sb": {"isomer_shift_mm_per_s": 2.12, "quadrupole_coupling_mm_per_s": 4.2, "Vzz_1e21_V_per_m2": -9.57, "asymmetry": 0.88, "Vzz_axis": "at right angles to c"}}}, "structure": {"cell": {"a": 8.508, "c": 5.778}, "sites": [["Zr", "3f", 0.2536, 0, 0], ["Zr", "3g", 0.7503, 0, 0.5], ["Zr", "4h", "1/3", "2/3", 0.2492], ["Sn", "3f", 0.6125, 0, 0], ["Sb", "3g", 0.3897, 0, 0.5]], "relaxed_in": "r²SCAN", "starting_structure": "a calculated one from the Alexandria database"}, "ground_state": {"method": "r²SCAN", "program": "dft", "energy_above_hull_meV_per_atom": 10, "magnetic_order": "none"}, "notes_on_the_results": {"notes": ["By Löwdin's projections, Sb's valence shell holds 1.46 s and 3.68 p electrons, of which the p orbital along the axis of Vzz holds 1.26 electrons, and the two across it 1.21 each on average. These counts move charge from anions to cations, so they compare only between sites with like neighbours, and to about 0.03 electron. In our tests an imbalance of under 0.2 electron followed the gradient poorly. In a few test crystals an s electron was worth about −19 mm/s of shift, and a p electron +1."]}, "run_times": {"this_property": ["r²SCAN single point with electric field gradients (16 atoms, 704 k-points): 29 s on 16 vCPUs (AMD EPYC).", "r²SCAN single point with electric field gradients (16 atoms, 324 k-points): 58 s on 4 vCPUs (Intel Xeon).", "r²SCAN single point (16 atoms, 324 k-points): 92 s on 4 vCPUs (Intel Xeon).", "Together these used 18 vCPU-minutes."]}}